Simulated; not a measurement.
{"property": "core-level binding energies and their shifts (XPS)", "surface": "α-quartz SiO₂(10-10) with 7.6 vicinal silanols per nm²", "species": "BCl3 (boron trichloride), adsorbed whole. Its B is bonded to 1 O of the surface. It accepts 2 hydrogen bonds.", "structure_from": "r²SCAN+rVV10 in our DFT code relaxed it, after a search with a learned potential. It's the lowest structure found in which the adsorbate stays whole, and its reactions, which may lead lower, weren't searched for. In that functional it lies at -0.71 eV from the clean slab and the free adsorbate.", "series": ["Core levels after adsorption of BCl3 on hydroxylated SiO₂, changing its form and face"], "slab": "The slab was cut from the bulk crystal, with six planes of Si. Its lowest layers are held at the bulk's places, and their cut bonds are capped with OH. Its top was annealed with the learned potential PET-MAD-S 1.6, and r²SCAN+rVV10 then chose among several forms. Here its cell has 30 Si, 70 O, 20 H, B and 3 Cl in all, on 1.31 nm², which makes 0.76 of the added species per nm².", "definition": "A binding energy is the energy that takes one electron out of that atom's core shell, with the other electrons relaxed and the nuclei held, as in the main line of an X-ray photoelectron spectrum (XPS). It counts from the clean face's vacuum level, with the substrate's own lines held where they are on the clean face, as spectra are aligned in practice. A measured spectrum counts from the sample's Fermi level, and so lies several eV lower, so it's the distances between the lines here, the substrate's included, that compare with one. A shift is this line less the other, so that a positive one is a higher binding energy. Its initial-state part is the change in the depth of the shell's Kohn–Sham level without a hole, and its final-state part is the rest, which is negative where the hole is better screened. Satellites, multiplets and vibrations are left out.", "method": "Plane-wave PAW DFT in VASP 6.6.1, in r²SCAN, HSE06 and PBEsol, all on that one structure, with a cutoff of 450 eV, real-space projectors, Gaussian smearing of 0.05 eV, the Γ point, and the Coulomb kernel cut off across the vacuum. The PAW files are Si_GW, O, H, B and Cl_GW. Each energy is the difference of two self-consistent total energies, with and without the hole (ΔSCF). The hole is spherical and has no spin, and the rest of the core is frozen. The runs have no spin. The electron leaves the slab. Our own classical correction turns the thin slab, with a hole in every cell, into a thick solid with one hole. It treats the hole as a charge in a layered dielectric (after Komsa and Pasquarello, Phys. Rev. Lett. 110, 095505, 2013), whose permittivity is the slab's own answer to a field in r²SCAN. With a hole the bands' fillings are held, with few or no empty bands, so VASP's warnings of too few bands and of their order are expected. The energy is minimised until a step gains under 3 meV, or for at most 16 steps (twice, if those still gain over 30), in PBEsol from the ground state's orbitals, and then in each other functional from the last one's. That aims at the state which grows out of the ground state, though where the hole pulls an empty level down, electrons can drift into it. Charges are Bader's, from critic2, and count the hole's own. They're only a rough guide to a shift, since a hole makes its atom's basin swell, and the border between two atoms of one element moves easily. So a species' gain of Bader electrons overstates what the hole draws from the slab, most of all where its atom is bonded to the surface. A bond here is a distance within about 0.4 Å of the sum of two covalent radii.", "scale": "The calculation gives only differences, so each functional is made to match one measured line of each element, which no shift depends on: B 1s at 199.98 eV in BCl3 gas (as given by Beach, 1985); Cl 2p3/2 at 207.39 eV in HCl gas (as given by Beach, 1985); O 1s at 539.9 eV in H2O gas (as given by Ozaki et al., 2016); Si 2p3/2 at 107.1 eV in SiH4 gas (our estimate from the 107.3 eV that Ozaki et al., 2016 give for Si 2p, which we take for the doublet's centre).", "known_errors": "Our lab check was on OH, water and small molecules on oxides, half of them on TiO₂. r²SCAN missed 14 measured shifts between two lines of one element in one sample by 0.30 eV on average, or 11% of their mean size (HSE06 by 0.31 eV and PBEsol by 0.29 eV), and by 1.1 at most, and had the right sign in 14 of the 14 of 0.2 eV or more. It missed 4 distances between lines of unlike elements by 0.34 eV on average, or 0.16% (HSE06 by 0.26 eV and PBEsol by 0.53 eV), and by 0.5 at most. That met our own marks. It had no case like this one, with such a species on this sort of substrate, so these values' errors may be larger. On the molecules by which we chose the PAW files, r²SCAN's shifts differed on average from those of all-electron PySCF, whose whole core relaxes, by 0.10 eV for B (3%; 5 molecules; 0.12 eV in the final-state part alone), 0.09 eV for Cl (3%; 7 molecules; 0.03 eV in the final-state part alone), 0.03 eV for O (2%; 8 molecules; 0.05 eV in the final-state part alone) and 0.18 eV for Si (7%; 6 molecules; 0.11 eV in the final-state part alone). In tests on a few insulators and semiconductors, a line moved by 0.03 eV on average and 0.16 at most with the holes twice as far apart, at the same coverage (21 holes, in PBEsol); by 0.03 eV on average and 0.10 at most with a thicker slab (9 holes, in PBEsol); by 0.01 eV on average and 0.08 at most with a finer k-mesh (15 holes, in PBEsol); by 0.03 eV on average and 0.13 at most with a cutoff of 600 eV and exact projectors (9 holes, in r²SCAN). Between our thin slabs of one compound, the distance of the substrate's own lines from each other varies by up to about 0.4 eV (0.7 in SrTiO₃). No shift of a surface species from a free molecule was checked against measurements, and such a one also has the error of the face's vacuum level. The lines are for this coverage, and include the field of the species in the other cells. In three PBEsol tests outside metals, a quarter of the coverage moved a line by 0.14 to 0.37 eV, or 14 to 27% of the species' change to the vacuum level. A line also depends on its structure: bonds 0.02 Å shorter moved one molecule's Hf 4f by 0.22 eV.", "substrate": {"about": "Its own lines are of a hole on one atom near the clean slab's middle, which is only 5 Å under its outermost atoms, moved by their initial-state shifts to the mean of that element's atoms there.", "binding_energy_eV": {"Si 2p3/2": {"r²SCAN": 108.79, "HSE06": 108.83, "PBEsol": 108.53}, "O 1s": {"r²SCAN": 538.12, "HSE06": 538.09, "PBEsol": 538.08}}, "electronic_permittivity_in_the_slab's_middle_in_r²SCAN": 2.4, "change_of_the_vacuum_level_from_the_clean_face's_in_r²SCAN_eV": 0.59}, "lines": [{"line": "B 1s", "atom": "B1", "which_is": "B in BCl3, bonded to 3 Cl, and to O of the surface", "atoms_like_it_with_itself": 1, "bond_lengths_ang": {"Cl": [1.82, 1.85, 1.85], "surface O": [1.54]}, "height_over_the_clean_face's_outermost_heavy_atom_ang": 1.4, "binding_energy_eV": {"r²SCAN": 198.99, "HSE06": 198.92, "PBEsol": 198.99}, "shifts": [{"from": "free BCl3's B bonded to 3 Cl", "eV": {"r²SCAN": -0.99, "HSE06": -1.06, "PBEsol": -0.99}, "initial-state_part_in_r²SCAN_eV": -0.09, "final-state_part_in_r²SCAN_eV": -0.9}], "in_r²SCAN": {"bader_charge_without_and_with_the_hole_e": [2.13, 0.88], "species'_gain_of_bader_electrons_with_the_hole": 0.36, "correction_for_the_hole's_images_already_included_eV": 2.68}}, {"line": "Cl 2p3/2", "atom": "Cl2", "which_is": "Cl in BCl3, bonded to B", "atoms_like_it_with_itself": 3, "bond_lengths_ang": {"B": [1.85]}, "hydrogen_bonds": ["accepted from O, 2.20 Å from the H"], "height_over_the_clean_face's_outermost_heavy_atom_ang": 2.1, "binding_energy_eV": {"r²SCAN": 205.0, "HSE06": 205.0, "PBEsol": 205.0}, "shifts": [{"from": "free BCl3's Cl bonded to B", "eV": {"r²SCAN": -1.88, "HSE06": -1.89, "PBEsol": -1.86}, "initial-state_part_in_r²SCAN_eV": -0.96, "final-state_part_in_r²SCAN_eV": -0.92}], "in_r²SCAN": {"bader_charge_without_and_with_the_hole_e": [-0.7, 0.05], "species'_gain_of_bader_electrons_with_the_hole": 0.11, "range_of_the_like_atoms'_initial-state_shifts_from_this_one_eV": [-0.22, 0.04], "correction_for_the_hole's_images_already_included_eV": 2.71}}, {"line": "O 1s", "atom": "O3", "which_is": "surface O bonded to H and Si, and to B of the species", "atoms_like_it_with_itself": 1, "bond_lengths_ang": {"H": [1.05], "Si": [1.68], "species B": [1.54]}, "hydrogen_bonds": ["donated to O, 1.43 Å from the H"], "height_over_the_clean_face's_outermost_heavy_atom_ang": -0.1, "binding_energy_eV": {"r²SCAN": 539.67, "HSE06": 539.67, "PBEsol": 539.6}, "shifts": [{"from": "the substrate's own line", "eV": {"r²SCAN": 1.55, "HSE06": 1.58, "PBEsol": 1.52}, "initial-state_part_in_r²SCAN_eV": 1.56, "final-state_part_in_r²SCAN_eV": -0.01}], "in_r²SCAN": {"bader_charge_without_and_with_the_hole_e": [-1.57, -0.93], "correction_for_the_hole's_images_already_included_eV": 2.52}}], "agreement_of_the_functionals": {"shifts_whose_sign_they_agree_on": 3, "shifts_whose_sign_they_disagree_on": 0, "their_mean_span": "0.06 eV, or 4% of the shifts' mean size"}, "clean_face's_top_atoms'_binding_energies_in_r²SCAN_eV": ["O bonded to H and Si, 0.0 Å deep: 538.27", "O bonded to H and Si, 0.3 Å deep: 538.90", "O bonded to 2 Si, 1.1 Å deep: 538.25", "O bonded to 2 Si, 1.6 Å deep: 538.41", "O bonded to 2 Si, 2.6 Å deep: 538.11"], "structure": {"about": "In Å, with z along the outward normal. The atoms with lines are numbered, and the rest of the species and the slab's nearest atoms follow.", "cell_ang": [[11.121, 0.0, 0.0], [0.937, 11.766, 0.0], [0.0, 0.0, 22.0]], "atoms": ["B1 0.00 0.00 0.00", "Cl2 1.71 0.26 0.67", "O3 0.05 0.41 -1.49", "Cl -1.22 1.08 0.80", "Cl -0.51 -1.78 0.09", "H -0.23 1.41 -1.63", "Si 0.20 -0.54 -2.86", "H 3.00 0.65 -1.07", "H 0.40 -3.72 -1.07", "O -0.67 2.75 -1.85", "O 0.74 0.48 -3.98", "O 1.29 -1.68 -2.58", "O -1.22 -1.20 -3.22", "H -1.50 2.89 -1.37", "O 3.65 0.44 -1.76", "H -2.75 -3.47 -1.40", "O -2.94 0.64 -2.60", "O 0.95 -4.17 -1.73", "O -3.37 -1.88 -1.84", "Si -2.81 -0.91 -3.01", "O -2.42 -4.39 -1.36", "H 4.31 -1.10 -1.40"]}, "run_times": ["the ground state of a slab in VASP, in PBEsol and then r²SCAN and then HSE06, with its answer to a field (124 atoms): 1,014 s on 16 vCPUs (AMD EPYC).", "a core hole of a slab in VASP, in PBEsol and then r²SCAN and then HSE06, 3 runs (124 atoms): 617 to 738 s each on 16 vCPUs (AMD EPYC, Intel Xeon)."]}